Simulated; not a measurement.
{"formula": "BiOBr", "space_group": "P4/nmm", "property": "the electronic and static permittivities, Born charges and optical vibrations at Γ", "method": {"name": "the dielectric response, starting from the crystal as relaxed in RPBE", "program": "our DFT code", "run_in": "RPBE", "as_run": ["Our DFT code calculated the response to a field and the vibrations at Γ by perturbation theory in RPBE, for the relaxed crystal."], "by_quantity": ["birefringence: RPBE, of the electrons alone, at long wavelengths; in size", "refractive index: RPBE, of the electrons alone, at long wavelengths"], "in_general": "Perturbation theory gives the electronic permittivity and, except in most magnets, the Born charges. Where it can't take the ground state's functional, another stands in. Harmonic vibrations give the ions' part. Against measurements, r²SCAN's electronic permittivity was typically 5% off (HSE06's 2%), at worst 31% high or 66% low, and the top frequency 3%. Across 120 crystals, r²SCAN's static permittivity was typically 4% off below 20, and 21% above. Our DFT code gives the electrons' response and force constants. A repeat uses VASP. Our own scripts take slopes where runs give only forces or Berry phases, impose symmetry and sum rules, find the modes, and apply Gonze and Lee's formulas."}, "notes": ["Our DFT code calculated the response to a field and the vibrations at Γ by perturbation theory in RPBE, for the relaxed crystal."], "caution": "Some of these results are doubtful; see the notes after them.", "values": {"electronic_permittivity": 4.86, "static_permittivity": 102.1, "refractive_index": 2.205, "birefringence": 0.688, "lowest_optical_vibration_at_Γ_in_cm⁻¹": 31, "highest_vibration_at_Γ_without_the_longitudinal_shift_in_cm⁻¹": 460, "highest_vibration_at_Γ_with_the_longitudinal_shift_in_cm⁻¹": 481}, "structure": {"origin_choice": 2, "cell": {"a": 3.986, "c": 10.444}, "sites": [["Bi", "2c", 0.25, 0.25, 0.1217], ["O", "2a", 0.75, 0.25, 0], ["Br", "2c", 0.25, 0.25, 0.7201]], "relaxed_in": "RPBE", "starting_structure": "a measured one from the Crystallography Open Database"}, "notes_on_the_results": {"notes": ["Electronic permittivity ε∞, with the ions held: 5.81 in the plane of a and b and 2.96 along c, with a mean of 4.86. Well below the gap and above the vibrations, the mean gives a refractive index of 2.205, and the birefringence is 0.688, with the lower index for a field along c.", "Born charges in e, as means over directions: Bi +4.34 (principal values +1.83, +5.60 and +5.60), O −2.71 (principal values −3.48, −3.48 and −1.19), Br −1.63 (principal values −2.12, −2.12 and −0.64).", "Static permittivity, with the ions free and the cell held: 151 in the plane of a and b and 3.73 along c, with a mean of 102. Of the 97.2 that the ions add to the mean, 91.9 comes from the vibration at 31 cm⁻¹ (kinetic energy 71% Br and 29% Bi). The polar vibrations' mean frequency, weighted by what each adds and taken over inverse squares, is 32 cm⁻¹.", "Optical vibrations at Γ, without the longitudinal shift, in cm⁻¹: 31* (×2), 37 (×2), 64 (×2), 92, 109*, 153, 242* (×2), 350, 402 (×2), 460*. Those marked * are infrared-active. The lowest one's kinetic energy is 71% Br and 29% Bi, and the highest one's 94% O. With the field that a long polar wave brings, the highest frequency in any direction is 481 cm⁻¹."], "on_the_method": {"caveats": ["Its layers, chains or molecules are all but unbound in this functional, so its volume probably depends on where the relaxation stopped."]}}, "run_times": {"this_calculation": ["Our DFT code, RPBE DFPT Γ-point phonons, permittivity and Born charges with their ground state (6 atoms, 100 k-points, further k-points of its own for the field's response): 18 s on 4 vCPUs (AMD EPYC).", "Our DFT code, RPBE DFPT Γ-point phonons with their ground state (6 atoms, 384 k-points): 11 s on 16 vCPUs (AMD EPYC).", "Together these used 4.1 vCPU-minutes."]}}